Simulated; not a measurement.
{"defect": "a vacancy of As", "place": "7.9 Å into the In₀.₅Ga₀.₅As from interface 1, the upper cation-terminated (001) face of In₀.₅Ga₀.₅As under Al₂O₃", "stack": "Al₂O₃ on cation-terminated In₀.₅Ga₀.₅As(001)", "series": ["the As vacancy in a stack of Al₂O₃ on cation-terminated In₀.₅Ga₀.₅As(001), by its depth at interface 1, the upper cation-terminated (001) face of In₀.₅Ga₀.₅As under Al₂O₃"], "model": "The clean cell has 262 atoms and is 11.8 × 11.7 Å in the plane. It repeats 19 Å of In₀.₅Ga₀.₅As and 13 Å of amorphous Al₂O₃, with no vacuum. The cell is a periodic stack of 19 Å of In₀.₅Ga₀.₅As(001), at its own r²SCAN lattice in the plane, and 13 Å of amorphous Al₂O₃, of about 3.2 g/cm³. The alloy is ordered, with In and Ga in alternate planes that are normal to the interface. The channel's two faces have 19 In–O, 14 Ga–O and 2 Ga–H bonds. The film has just enough oxygen to close every shell. The learned potentials NEP89 and PET-MAD melted the film and cooled it over about 140 ps, with restraints that kept the faces' chosen bonds, the layers and a small dipole, and kept it from crystallising. It was chosen from several such quenches for a clean gap and a weak field in the channel, in r²SCAN. r²SCAN made and undid 12 defects in it, to let it settle, and relaxed its atoms and its period. A real interface has many local structures, and this is only one model. The disorder of so small a cell leaves a built-in field of about 0.5 V/nm in the film, in HSE06, which shifts its levels with depth.", "method": "Plane-wave PAW DFT in our DFT code, with waves that fade out about a cutoff of 510 eV and end at 561, the one k-point (¼, ¼, ¼) and 0.01 eV of Gaussian smearing. The meta-GGA r²SCAN and the screened hybrid HSE06 each relaxed all the atoms, at a fixed lattice. The learned potential PET-MAD, which knows no charge, relaxed 70 starts near this site and proposed 23 forms. Rough neutral single points, and then the relaxed states' orbitals, suggested which charges could be stable with the Fermi level between about -0.2 and 1.2 eV on HSE06's scale below. No charge past ±4 was tried, nor past ±2 in a cell that differs from the clean one only by an O atom or an added H. r²SCAN relaxed the likeliest forms, and some that were built by rule, with the charge +3, +2, +1, 0, −1, −2, −3 or −4. In each charge that it held, it also relaxed any new form among the lowest two that another learned potential found from those forms and 32 or more distortions. That search had two rounds, whose starts and forms are counted together, repeats included. The second had more and other distortions, and handed up to twice as many forms to r²SCAN. HSE06 relaxed the lowest of them and further starts, with the charge +2, +1, 0, −1, −2 or −3. Each charge's lowest state was then solved again, in every functional, with a free spin and a search for lower electronic states. A charge counts only if it stays at the defect. Its periodic images are removed by this study's own solution of Komsa and Pasquarello's model, with a Gaussian charge and a fitted dipole between layers of calculated permittivity, lined up at the far atoms. As a check, HSE06 relaxed each state again in a cell of twice the area, without that search. A layer's band edges are calculated apart, in the same functional on a k-mesh, and lined up by the potential at its inner atoms. They are the bulk material's, and lack a thin layer's confinement, though a monolayer's are those of the lone sheet. A crystal's have r²SCAN's shift from spin–orbit coupling, which nothing else has, and a glass's lie in the tails of its bands. No energy has vibrations or temperature.", "known_errors": "Against 10 measured levels of dangling bonds at Si and SiC under SiO₂, HSE06 was 0.58 eV off on average (28% of the gap). That failed our check, as it did no better between like cases than predicting no change. On Si its +1/0 levels were on average 0.31 eV too low (28%), and its 0/−1 levels 0.13 eV too high (12%). On SiC those of a C adatom over a second-layer C, which may not be the measured centre, were 2.01 eV too high (62%). Against 46 measured levels of main-group defects in bulk crystals, placed in the middle of such stacks' channels, HSE06 gave a value for 43, and was 0.13 eV off on average (7% of the gap). That missed our marks, but beat predicting no change between like cases. Against 24 measured levels of transition metals placed likewise, HSE06 was 0.18 eV off on average (13% of the gap). That passed our check. Against 9 measured levels in insulators, which are less surely assigned, HSE06 gave a value for 7, and was 0.54 eV off on average (8% of the insulator's calculated gap), mostly too low. That missed our marks, but beat predicting no change between like cases. Against 36 measured valence offsets at insulators, HSE06 was 0.73 eV off on average (36% of their size), mostly too low. That missed our marks, but beat predicting no change between like cases. HSE06's isotropic hyperfine couplings were a median of 22% from 9 measured ones. That missed our marks, but beat predicting no change between like cases. This stack's HSE06 barrier for holes from In₀.₅Ga₀.₅As into amorphous Al₂O₃, as a mean over its interfaces, is 0.50 eV (19%) under one laboratory's measurement. This stack's HSE06 barrier for electrons from the valence edge of In₀.₅Ga₀.₅As into amorphous Al₂O₃, as a mean over its interfaces, is 0.08 eV (2%) under the median of 2 laboratories' measurements. A 4×4 k-mesh moved r²SCAN's formation energies of seven defects by up to 0.03 eV (about 1%) in a stack on Si that is 12 Å wide, and a Si vacancy's by 0.18 eV (about 5%) in one of 11 Å. The search for forms had one round unless the method says two, and it can miss a lower one, above all in a glass. After one round, a harder search put some charge over 0.1 eV lower in r²SCAN in 18 of 70 random defects, by 0.55 eV on average (19% of those formation energies) and up to 1.3. After two, a third round did so in 8 of 50 others, by 0.47 eV on average (23% of those formation energies) and up to 1.0. A state with fewer than two unpaired electrons had our DFT code's light search for lower electronic states, and its standard one lowered none of 180 such states. In 139 defects, VASP's r²SCAN levels on the same structures differed by 0.02 eV on average (0.8% of the first layer's HSE06 gap).", "notes": ["In HSE06's charge −3 a neighbouring In has moved into the vacant site and left its own, which makes another defect. So a level between such a charge and another joins two different defects.", "A cell of twice the area moves HSE06's energy of charge −1 by +0.28 eV and −3 by +0.22 eV, so the values aren't converged to better than that.", "At a level outside the gap of In₀.₅Ga₀.₅As, one of the two charges would in time give its carrier to those bands. It stays at the defect here, since this thin cell's gap is wider or its own atoms hold it."], "conventions": "Edges, levels and orbitals count from each functional's own valence edge of In₀.₅Ga₀.₅As, where that layer comes nearest to the defect. A formation energy has the Fermi level there, and exchanges atoms with grey As. A solid element has its r²SCAN structure, with rVV10 for As, a dense k-mesh, and no spin unless it's Cr, Mn, Fe, Co or Ni. Atoms keep their numbers in the clean stack. The near atoms' places count from the defect's centre, with z across the layers. Each is at its periodic image nearest that, so a bond may cross the cell's edge. An IAO charge is an atom's charge in our DFT code's intrinsic atomic orbitals. A distortion includes any shift of whole layers against each other, which so small a cell can exaggerate.", "the_site_in_the_clean_stack_in_HSE06": {"atoms": [{"atom": "As57", "bonds_angstrom": ["Ga 2.469", "Ga 2.475", "In 2.621", "In 2.622"], "bond_angles_degrees": [106.1, 108.5, 109.1, 109.7, 111.1, 112.2], "iao_charge": -0.17}], "distances_between_its_neighbours_angstrom": [4.1, 4.13, 4.15, 4.17, 4.19, 4.2]}, "band_edges_eV": {"HSE06": {"In₀.₅Ga₀.₅As": {"valence": 0.0, "conduction": 0.52}, "amorphous Al₂O₃": {"valence": -2.41, "conduction": 3.03}}, "HISS": {"In₀.₅Ga₀.₅As": {"valence": 0.0, "conduction": 0.84}, "amorphous Al₂O₃": {"valence": -2.92, "conduction": 3.59}}, "TASK": {"In₀.₅Ga₀.₅As": {"valence": 0.0, "conduction": 0.83}, "amorphous Al₂O₃": {"valence": -1.95, "conduction": 4.17}}, "r²SCAN": {"In₀.₅Ga₀.₅As": {"valence": 0.0, "conduction": 0.19}, "amorphous Al₂O₃": {"valence": -1.79, "conduction": 2.59}}, "G₀W₀ from HSE06, in the bulk crystal, on HSE06's scale, with no like correction to the defect's levels": {"known_error": "G₀W₀'s edges aren't shown to be better than the hybrids'. It has no vertex terms or vibrations, its gap of Si is 1.41 eV, or 26% over the 1.12 measured at room temperature, and a start from r²SCAN made seven crystals' gaps 6 to 15% narrower.", "In₀.₅Ga₀.₅As": {"valence": -0.53, "conduction": 0.14}}}, "lowest held charges as the Fermi level rises through the gap of In₀.₅Ga₀.₅As": {"HSE06": ["+1"], "HISS": ["+1"], "TASK": ["+1", "0", "−1"], "r²SCAN": ["+1"]}, "charge_transition_levels": [{"charges": "+1/0", "eV": {"HSE06": 0.76, "HISS": 0.97, "TASK": 0.62, "r²SCAN": 0.49}, "against In₀.₅Ga₀.₅As": {"over the conduction edge": ["HSE06", "HISS", "r²SCAN"], "in the gap": ["TASK"]}, "in_HSE06": {"both_charges_can_be_the_lowest": false, "mass_weighted_distortion_angstrom_root_u": 6.0, "from the edges of In₀.₅Ga₀.₅As, eV": {"over_valence": 0.76, "under_conduction": -0.24}, "from the edges of amorphous Al₂O₃, eV": {"over_valence": 3.17, "under_conduction": 2.27}, "at the fixed atoms of charge +1": {"vertical_level_eV": 1.17, "relaxation_energy_eV": 0.41}, "at the fixed atoms of charge 0": {"vertical_level_eV": 0.32, "relaxation_energy_eV": 0.44}, "eV in a cell of twice the area": 0.84}}, {"charges": "+1/−1", "eV": {"HSE06": 0.72, "HISS": 0.95, "TASK": 0.63, "r²SCAN": 0.47}, "against In₀.₅Ga₀.₅As": {"over the conduction edge": ["HSE06", "HISS", "r²SCAN"], "in the gap": ["TASK"]}, "in_HSE06": {"both_charges_can_be_the_lowest": true, "mass_weighted_distortion_angstrom_root_u": 12.2, "note": "The two charges differ in their bonds, so the distortion and any relaxation energy include that rebonding, which may have a barrier.", "from the edges of In₀.₅Ga₀.₅As, eV": {"over_valence": 0.72, "under_conduction": -0.2}, "from the edges of amorphous Al₂O₃, eV": {"over_valence": 3.13, "under_conduction": 2.31}, "eV in a cell of twice the area": 0.84}}, {"charges": "0/−1", "eV": {"HSE06": 0.68, "HISS": 0.94, "TASK": 0.64, "r²SCAN": 0.45}, "against In₀.₅Ga₀.₅As": {"over the conduction edge": ["HSE06", "HISS", "r²SCAN"], "in the gap": ["TASK"]}, "in_HSE06": {"both_charges_can_be_the_lowest": false, "note": "The two charges differ in their bonds, so the distortion and any relaxation energy include that rebonding, which may have a barrier.", "from the edges of In₀.₅Ga₀.₅As, eV": {"over_valence": 0.68, "under_conduction": -0.16}, "from the edges of amorphous Al₂O₃, eV": {"over_valence": 3.09, "under_conduction": 2.35}, "at the fixed atoms of charge 0": {"vertical_level_eV": 1.1, "relaxation_energy_eV": 0.43}, "at the fixed atoms of charge −1": {"vertical_level_eV": 0.35, "relaxation_energy_eV": 0.33}, "eV in a cell of twice the area": 0.83}}, {"charges": "−1/−2", "eV": {"HSE06": 1.15, "HISS": 1.39, "TASK": 1.06, "r²SCAN": 0.86}, "against In₀.₅Ga₀.₅As": {"over the conduction edge": ["HSE06", "HISS", "TASK", "r²SCAN"]}, "in_HSE06": {"both_charges_can_be_the_lowest": false, "note": "The two charges differ in their bonds, so the distortion and any relaxation energy include that rebonding, which may have a barrier.", "from the edges of In₀.₅Ga₀.₅As, eV": {"over_valence": 1.15, "under_conduction": -0.63}, "from the edges of amorphous Al₂O₃, eV": {"over_valence": 3.56, "under_conduction": 1.88}, "at the fixed atoms of charge −1": {"vertical_level_eV": 1.56, "relaxation_energy_eV": 0.41}, "at the fixed atoms of charge −2": {"vertical_level_eV": 0.67, "relaxation_energy_eV": 0.48}, "eV in a cell of twice the area": 1.02}}, {"charges": "−1/−3", "eV": {"HSE06": 1.07, "HISS": 1.27, "TASK": 0.98, "r²SCAN": 0.82}, "against In₀.₅Ga₀.₅As": {"over the conduction edge": ["HSE06", "HISS", "TASK", "r²SCAN"]}, "in_HSE06": {"both_charges_can_be_the_lowest": true, "mass_weighted_distortion_angstrom_root_u": 13.8, "note": "The two charges differ in their bonds, so the distortion and any relaxation energy include that rebonding, which may have a barrier.", "from the edges of In₀.₅Ga₀.₅As, eV": {"over_valence": 1.07, "under_conduction": -0.55}, "from the edges of amorphous Al₂O₃, eV": {"over_valence": 3.47, "under_conduction": 1.96}, "eV in a cell of twice the area": 1.04}}, {"charges": "−2/−3", "eV": {"HSE06": 0.98, "HISS": 1.14, "TASK": 0.9, "r²SCAN": 0.79}, "against In₀.₅Ga₀.₅As": {"over the conduction edge": ["HSE06", "HISS", "TASK", "r²SCAN"]}, "in_HSE06": {"both_charges_can_be_the_lowest": false, "mass_weighted_distortion_angstrom_root_u": 8.0, "note": "The two charges differ in their bonds, so the distortion and any relaxation energy include that rebonding, which may have a barrier.", "from the edges of In₀.₅Ga₀.₅As, eV": {"over_valence": 0.98, "under_conduction": -0.46}, "from the edges of amorphous Al₂O₃, eV": {"over_valence": 3.39, "under_conduction": 2.05}, "at the fixed atoms of charge −2": {"vertical_level_eV": 1.32, "relaxation_energy_eV": 0.34}, "at the fixed atoms of charge −3": {"vertical_level_eV": 0.76, "relaxation_energy_eV": 0.22}, "eV in a cell of twice the area": 1.06}}], "U = E(q+1) + E(q−1) − 2E(q), in eV, by q": {"+1": {"r²SCAN": 1.29}, "0": {"HSE06": -0.08, "HISS": -0.03, "TASK": 0.01, "r²SCAN": -0.04}, "−1": {"HSE06": 0.47, "HISS": 0.46, "TASK": 0.42, "r²SCAN": 0.4}, "−2": {"HSE06": -0.17, "HISS": -0.25, "TASK": -0.16, "r²SCAN": -0.07}}, "charge_states": [{"charge": "+1", "formation_energy_eV": {"HSE06": 2.2, "HISS": 2.44, "r²SCAN": 2.39}, "in_HSE06": {"net_spin_moment_mu_B": 0, "atoms": [{"atom": "Ga66", "bonds_angstrom": {"As73": 2.399, "As58": 2.417, "As74": 2.417}, "bond_angles_degrees": [116.0, 118.3, 118.4], "iao_charge": 0.2, "iao_charge_in_the_clean_stack": 0.1}, {"atom": "Ga52", "bonds_angstrom": {"As42": 2.403, "As43": 2.409, "As60": 2.414}, "bond_angles_degrees": [117.8, 118.0, 119.6], "iao_charge": 0.23, "iao_charge_in_the_clean_stack": 0.1}, {"atom": "In67", "bonds_angstrom": {"As78": 2.671, "As64": 2.684, "As75": 2.744, "In49": 3.066}, "bond_angles_degrees": [98.6, 99.3, 99.9, 100.3, 101.4, 149.2], "iao_charge": 0.12, "iao_charge_in_the_clean_stack": 0.24}, {"atom": "In49", "bonds_angstrom": {"As62": 2.673, "As46": 2.683, "As41": 2.74, "In67": 3.066}, "bond_angles_degrees": [98.9, 99.4, 100.0, 100.8, 101.3, 148.3], "iao_charge": 0.13, "iao_charge_in_the_clean_stack": 0.24}], "distances_across_the_defect_angstrom": {"In67–In49": 3.07, "Ga66–In49": 4.22, "Ga66–In67": 4.23, "Ga52–In49": 4.33, "Ga52–In67": 4.36, "Ga66–Ga52": 5.02}, "new_bonds_angstrom": {"In49–In67": 3.07}, "largest_move_of_a_host_atom_angstrom": {"within 5 Å": 0.57, "beyond": 0.2}, "localised_orbitals": [{"eV": 1.12, "spin": "both", "filling": 0.0, "share_on_the_near_atoms": 0.46, "largest_shares": {"Ga52": 0.1, "In49": 0.08, "In67": 0.07, "Ga66": 0.04}}, {"eV": 1.32, "spin": "both", "filling": 0.0, "share_on_the_near_atoms": 0.39, "largest_shares": {"Ga52": 0.1, "In49": 0.07, "In67": 0.05, "Ga88": 0.03}}, {"eV": 1.61, "spin": "both", "filling": 0.0, "share_on_the_near_atoms": 0.45, "largest_shares": {"Ga66": 0.15, "In67": 0.04, "In49": 0.04, "As58": 0.04}}], "included_correction_for_periodic_images_eV": 0.06, "near_atoms_angstrom": {"In67": [-1.48, 1.03, 1.13], "In49": [-1.48, -1.11, -1.06], "Ga66": [1.61, -1.79, 1.74], "Ga52": [1.67, 1.77, -1.79], "As41": [-0.04, -2.74, -2.73], "As75": [-0.08, 2.72, 2.78], "As42": [2.77, -0.04, -2.93], "As60": [2.8, 2.9, 0.02], "As74": [2.78, -0.04, 2.93], "As58": [2.78, -2.97, -0.01], "As73": [-0.07, -2.97, 2.99], "As43": [-0.04, 2.98, -2.99], "As64": [-3.13, 2.83, 0.02], "As46": [-3.12, -0.01, -2.88], "As62": [-3.12, -2.93, 0.0], "As78": [-3.12, -0.07, 2.93], "Ga68": [1.29, 4.3, 1.41]}}, "change of HSE06's formation energy in a cell of twice the area, eV": 0.03}, {"charge": "0", "formation_energy_eV": {"HSE06": 2.96, "HISS": 3.41, "r²SCAN": 2.88}, "in_HSE06": {"net_spin_moment_mu_B": 1, "atoms": [{"atom": "Ga66", "bonds_angstrom": {"As73": 2.404, "As58": 2.414, "As74": 2.419}, "bond_angles_degrees": [116.0, 118.3, 118.6], "iao_charge": 0.2, "iao_charge_in_the_clean_stack": 0.1}, {"atom": "Ga52", "bonds_angstrom": {"As43": 2.489, "As60": 2.49, "As42": 2.501}, "bond_angles_degrees": [106.5, 108.1, 108.2], "iao_charge": -0.01, "iao_charge_in_the_clean_stack": 0.1}, {"atom": "In67", "bonds_angstrom": {"As64": 2.691, "As78": 2.714, "As75": 2.762, "In49": 3.023}, "bond_angles_degrees": [96.7, 98.0, 98.1, 100.7, 101.0, 152.0], "iao_charge": 0.13, "iao_charge_in_the_clean_stack": 0.24}, {"atom": "In49", "bonds_angstrom": {"As62": 2.678, "As46": 2.685, "As41": 2.734, "In67": 3.023}, "bond_angles_degrees": [99.5, 99.5, 100.1, 100.9, 102.4, 146.7], "iao_charge": 0.13, "iao_charge_in_the_clean_stack": 0.24}], "distances_across_the_defect_angstrom": {"In67–In49": 3.02, "Ga52–In67": 3.67, "Ga52–In49": 3.78, "Ga66–In67": 4.2, "Ga66–In49": 4.24, "Ga66–Ga52": 4.54}, "new_bonds_angstrom": {"In49–In67": 3.02}, "largest_move_of_a_host_atom_angstrom": {"within 5 Å": 0.65, "beyond": 0.2}, "hirshfeld_spins": {"Ga52": 0.34, "In49": 0.07, "As43": 0.06, "As60": 0.06}, "hyperfine_couplings_MHz": [{"atom": "Ga52", "isotope": "Ga-69", "isotropic": 1929.1, "principal_values": [1863.6, 1864.5, 2059.3]}, {"atom": "In49", "isotope": "In-115", "isotropic": 741.4, "principal_values": [722.1, 732.3, 769.9]}, {"atom": "As60", "isotope": "As-75", "isotropic": 184.3, "principal_values": [169.4, 174.5, 209.1]}, {"atom": "As43", "isotope": "As-75", "isotropic": 133.2, "principal_values": [114.6, 118.3, 166.6]}], "localised_orbitals": [{"eV": 0.36, "spin": "up", "filling": 1.0, "share_on_the_near_atoms": 0.64, "largest_shares": {"Ga52": 0.27, "In49": 0.07, "As42": 0.06, "As60": 0.06}}, {"eV": 1.1, "spin": "down", "filling": 0.0, "share_on_the_near_atoms": 0.53, "largest_shares": {"Ga52": 0.2, "In49": 0.07, "In67": 0.05, "As60": 0.04}}, {"eV": 1.35, "spin": "up", "filling": 0.0, "share_on_the_near_atoms": 0.44, "largest_shares": {"In49": 0.09, "In67": 0.09, "Ga66": 0.04, "As75": 0.03}}, {"eV": 1.42, "spin": "down", "filling": 0.0, "share_on_the_near_atoms": 0.42, "largest_shares": {"In49": 0.08, "In67": 0.07, "Ga52": 0.05, "Ga66": 0.04}}], "included_correction_for_periodic_images_eV": 0.0, "near_atoms_angstrom": {"In67": [-1.41, 1.03, 1.04], "In49": [-1.48, -1.12, -1.08], "Ga52": [1.27, 1.45, -1.42], "Ga66": [1.63, -1.8, 1.73], "As75": [-0.06, 2.71, 2.77], "As41": [-0.03, -2.75, -2.73], "As42": [2.71, 0.01, -2.87], "As60": [2.77, 2.87, -0.02], "As74": [2.8, -0.05, 2.92], "As58": [2.79, -2.98, -0.02], "As43": [-0.01, 2.94, -2.94], "As73": [-0.06, -2.97, 2.97], "As64": [-3.11, 2.83, 0.0], "As78": [-3.09, -0.04, 2.89], "As46": [-3.12, 0.0, -2.89], "As62": [-3.13, -2.94, -0.01], "Ga68": [1.33, 4.27, 1.4]}}, "change of HSE06's formation energy in a cell of twice the area, eV": 0.12, "higher_forms_without_the_electronic_search": {"r²SCAN": [{"eV_higher": 0.13, "net_spin_moment_mu_B": 1, "new_bonds_angstrom": {"In49–In67": 3.03}}]}}, {"charge": "−1", "formation_energy_eV": {"HSE06": 3.63, "HISS": 4.35, "r²SCAN": 3.34}, "in_HSE06": {"net_spin_moment_mu_B": 0, "atoms": [{"atom": "Ga66", "bonds_angstrom": {"As73": 2.403, "As58": 2.416, "As74": 2.428}, "bond_angles_degrees": [116.1, 118.3, 118.8], "iao_charge": 0.2, "iao_charge_in_the_clean_stack": 0.1}, {"atom": "Ga52", "bonds_angstrom": {"As60": 2.486, "As43": 2.524, "As42": 2.608, "In67": 2.836}, "bond_angles_degrees": [98.4, 102.3, 102.5, 107.8, 109.1, 134.8], "iao_charge": -0.06, "iao_charge_in_the_clean_stack": 0.1}, {"atom": "In67", "bonds_angstrom": {"As64": 2.753, "Ga52": 2.836, "As75": 2.836, "In49": 2.939}, "bond_angles_degrees": [84.9, 93.6, 97.1, 102.4, 106.9, 162.5], "iao_charge": 0.08, "iao_charge_in_the_clean_stack": 0.24}, {"atom": "In49", "bonds_angstrom": {"As62": 2.626, "As46": 2.705, "As41": 2.728, "In67": 2.939}, "bond_angles_degrees": [98.2, 99.0, 102.8, 103.3, 114.0, 133.8], "iao_charge": 0.1, "iao_charge_in_the_clean_stack": 0.24}, {"atom": "As78", "bonds_angstrom": {"Ga70": 2.487, "Ga88": 2.489, "In81": 2.61}, "bond_angles_degrees": [97.9, 106.4, 106.6], "iao_charge": -0.19, "iao_charge_in_the_clean_stack": -0.17}], "distances_across_the_defect_angstrom": {"Ga52–In67": 2.84, "In67–In49": 2.94, "Ga52–In49": 3.9, "Ga66–In67": 4.04, "Ga66–In49": 4.27, "Ga66–Ga52": 4.48}, "new_bonds_angstrom": {"In49–In67": 2.94, "Ga52–In67": 2.84}, "broken_bonds_angstrom": {"In67–As78": 3.04}, "largest_move_of_a_host_atom_angstrom": {"within 5 Å": 1.12, "beyond": 0.24}, "localised_orbitals": [{"eV": 0.4, "spin": "both", "filling": 1.0, "share_on_the_near_atoms": 0.64, "largest_shares": {"Ga52": 0.15, "In49": 0.12, "In67": 0.09, "As60": 0.05}}, {"eV": 1.56, "spin": "both", "filling": 0.0, "share_on_the_near_atoms": 0.38, "largest_shares": {"Ga66": 0.08, "In67": 0.07, "In49": 0.05, "Ga52": 0.03}}, {"eV": 1.92, "spin": "both", "filling": 0.0, "share_on_the_near_atoms": 0.43, "largest_shares": {"Ga66": 0.15, "In67": 0.05, "Ga52": 0.03, "As64": 0.03}}], "included_correction_for_periodic_images_eV": 0.02, "near_atoms_angstrom": {"In67": [-1.0, 1.05, 0.64], "Ga52": [1.12, 1.55, -1.17], "In49": [-1.56, -1.28, -1.06], "Ga66": [1.63, -1.83, 1.72], "As42": [2.58, 0.07, -2.74], "As75": [-0.05, 2.69, 2.75], "As41": [-0.05, -2.8, -2.75], "As74": [2.81, -0.06, 2.9], "As78": [-2.95, 0.07, 2.76], "As60": [2.82, 2.92, 0.01], "As58": [2.8, -3.01, -0.03], "As64": [-3.04, 2.77, -0.01], "As43": [0.0, 2.97, -2.94], "As73": [-0.06, -2.98, 2.98], "As46": [-3.13, -0.05, -2.89], "As62": [-3.2, -3.03, 0.02], "Ga68": [1.36, 4.28, 1.43], "Ga70": [-4.44, -1.46, 1.49], "In81": [-1.64, -1.42, 4.46], "Ga88": [-4.39, 1.27, 4.39]}}, "change of HSE06's formation energy in a cell of twice the area, eV": 0.28, "higher_forms_without_the_electronic_search": {"r²SCAN": [{"eV_higher": 0.14, "net_spin_moment_mu_B": 0, "new_bonds_angstrom": {"In49–Ga52": 2.84, "In49–In67": 2.96}, "broken_bonds_angstrom": {"In49–As62": 3.06}}, {"eV_higher": 0.19, "net_spin_moment_mu_B": 0, "new_bonds_angstrom": {"In49–In67": 3.02}}, {"eV_higher": 0.32, "net_spin_moment_mu_B": 0, "new_bonds_angstrom": {"In49–In67": 2.94, "Ga66–In67": 2.81}, "broken_bonds_angstrom": {"As64–In67": 3.13}}]}}, {"charge": "−2", "formation_energy_eV": {"HSE06": 4.78, "HISS": 5.74, "r²SCAN": 4.2}, "in_HSE06": {"net_spin_moment_mu_B": 1, "atoms": [{"atom": "Ga66", "bonds_angstrom": {"As73": 2.463, "As74": 2.508, "As58": 2.545, "In67": 2.982}, "bond_angles_degrees": [98.8, 104.7, 105.4, 108.3, 109.7, 128.4], "iao_charge": 0.01, "iao_charge_in_the_clean_stack": 0.1}, {"atom": "Ga52", "bonds_angstrom": {"As60": 2.489, "As43": 2.506, "As42": 2.574, "In67": 2.74}, "bond_angles_degrees": [101.8, 103.6, 103.6, 109.4, 109.8, 127.9], "iao_charge": -0.05, "iao_charge_in_the_clean_stack": 0.1}, {"atom": "In67", "bonds_angstrom": {"Ga52": 2.74, "As75": 2.864, "In49": 2.939, "Ga66": 2.982}, "bond_angles_degrees": [81.3, 88.9, 90.9, 98.9, 100.7, 170.3], "iao_charge": 0.04, "iao_charge_in_the_clean_stack": 0.24}, {"atom": "In49", "bonds_angstrom": {"As62": 2.623, "As46": 2.683, "As41": 2.7, "In67": 2.939}, "bond_angles_degrees": [102.5, 104.5, 104.8, 105.5, 112.2, 125.3], "iao_charge": 0.14, "iao_charge_in_the_clean_stack": 0.24}, {"atom": "As64", "bonds_angstrom": {"Ga56": 2.462, "Ga72": 2.512, "In51": 2.612}, "bond_angles_degrees": [102.3, 104.3, 105.1], "iao_charge": -0.18, "iao_charge_in_the_clean_stack": -0.17}, {"atom": "As78", "bonds_angstrom": {"Ga88": 2.483, "Ga70": 2.484, "In81": 2.612}, "bond_angles_degrees": [98.6, 105.0, 105.2], "iao_charge": -0.2, "iao_charge_in_the_clean_stack": -0.17}], "distances_across_the_defect_angstrom": {"Ga52–In67": 2.74, "In67–In49": 2.94, "Ga66–In67": 2.98, "Ga66–In49": 3.86, "Ga52–In49": 3.98, "Ga66–Ga52": 4.08}, "new_bonds_angstrom": {"In49–In67": 2.94, "Ga52–In67": 2.74, "Ga66–In67": 2.98}, "broken_bonds_angstrom": {"As64–In67": 3.07, "In67–As78": 3.2}, "largest_move_of_a_host_atom_angstrom": {"within 5 Å": 1.45, "beyond": 0.28}, "hirshfeld_spins": {"Ga66": 0.19, "In49": 0.13, "In67": 0.12, "As74": 0.06}, "hyperfine_couplings_MHz": [{"atom": "In49", "isotope": "In-115", "isotropic": 1515.0, "principal_values": [1467.5, 1477.1, 1600.4]}, {"atom": "Ga66", "isotope": "Ga-69", "isotropic": 956.8, "principal_values": [907.8, 911.8, 1050.7]}, {"atom": "In67", "isotope": "In-115", "isotropic": -296.0, "principal_values": [-349.5, -336.6, -202.0]}, {"atom": "As74", "isotope": "As-75", "isotropic": 156.0, "principal_values": [137.2, 140.6, 190.2]}], "localised_orbitals": [{"eV": 0.42, "spin": "up", "filling": 1.0, "share_on_the_near_atoms": 0.64, "largest_shares": {"Ga52": 0.16, "In67": 0.1, "In49": 0.06, "As78": 0.05}}, {"eV": 0.51, "spin": "down", "filling": 1.0, "share_on_the_near_atoms": 0.64, "largest_shares": {"Ga52": 0.16, "In67": 0.11, "In49": 0.07, "As78": 0.05}}, {"eV": 0.72, "spin": "up", "filling": 1.0, "share_on_the_near_atoms": 0.66, "largest_shares": {"Ga66": 0.14, "In49": 0.12, "In67": 0.09, "As46": 0.05}}, {"eV": 1.3, "spin": "down", "filling": 0.0, "share_on_the_near_atoms": 0.63, "largest_shares": {"Ga66": 0.15, "In49": 0.12, "In67": 0.1, "As74": 0.05}}], "included_correction_for_periodic_images_eV": 0.14, "near_atoms_angstrom": {"In67": [-0.62, 0.77, 0.66], "Ga52": [1.16, 1.55, -1.27], "In49": [-1.59, -1.32, -1.16], "Ga66": [1.19, -1.43, 1.51], "As75": [-0.03, 2.66, 2.73], "As42": [2.61, 0.06, -2.78], "As58": [2.68, -2.91, 0.06], "As41": [-0.03, -2.82, -2.78], "As64": [-2.97, 2.67, 0.08], "As78": [-2.93, 0.07, 2.76], "As74": [2.79, -0.1, 2.91], "As60": [2.83, 2.91, -0.01], "As43": [-0.01, 3.0, -2.95], "As73": [-0.02, -2.98, 2.99], "As46": [-3.16, -0.02, -2.91], "As62": [-3.19, -3.02, 0.04], "Ga68": [1.36, 4.27, 1.42], "In51": [-1.67, 4.35, -1.44], "Ga70": [-4.44, -1.45, 1.5], "Ga56": [-4.49, 1.5, -1.46], "In81": [-1.65, -1.48, 4.43], "Ga72": [-4.45, 4.2, 1.42], "Ga88": [-4.39, 1.25, 4.38]}}, "change of HSE06's formation energy in a cell of twice the area, eV": 0.15, "higher_forms_without_the_electronic_search": {"r²SCAN": [{"eV_higher": 0.14, "net_spin_moment_mu_B": 1, "new_bonds_angstrom": {"In49–Ga52": 2.73, "In49–Ga66": 2.83, "In49–In67": 2.96}, "broken_bonds_angstrom": {"As46–In49": 3.15, "In49–As62": 3.27}}]}}, {"charge": "−3", "formation_energy_eV": {"HSE06": 5.76, "HISS": 6.88, "r²SCAN": 4.98}, "in_HSE06": {"net_spin_moment_mu_B": 0, "atoms": [{"atom": "Ga66", "bonds_angstrom": {"As73": 2.475, "As74": 2.49, "As58": 2.559, "In67": 2.653}, "bond_angles_degrees": [102.3, 104.1, 105.2, 111.0, 112.7, 121.3], "iao_charge": -0.04, "iao_charge_in_the_clean_stack": 0.1}, {"atom": "Ga52", "bonds_angstrom": {"As60": 2.492, "As43": 2.503, "As42": 2.549, "In67": 2.665}, "bond_angles_degrees": [102.2, 104.1, 104.8, 110.0, 114.5, 120.6], "iao_charge": -0.04, "iao_charge_in_the_clean_stack": 0.1}, {"atom": "In67", "bonds_angstrom": {"Ga66": 2.653, "Ga52": 2.665, "In49": 2.807, "As75": 2.979}, "bond_angles_degrees": [92.9, 95.8, 99.7, 100.2, 102.4, 156.9], "iao_charge": -0.01, "iao_charge_in_the_clean_stack": 0.24}, {"atom": "In49", "bonds_angstrom": {"As62": 2.64, "As46": 2.658, "As41": 2.737, "In67": 2.807}, "bond_angles_degrees": [101.8, 103.5, 105.8, 113.0, 115.2, 116.0], "iao_charge": 0.1, "iao_charge_in_the_clean_stack": 0.24}, {"atom": "As64", "bonds_angstrom": {"Ga56": 2.453, "Ga72": 2.469, "In51": 2.607}, "bond_angles_degrees": [101.1, 102.4, 104.8], "iao_charge": -0.22, "iao_charge_in_the_clean_stack": -0.17}, {"atom": "As78", "bonds_angstrom": {"Ga88": 2.477, "Ga70": 2.486, "In81": 2.613}, "bond_angles_degrees": [99.6, 103.2, 104.1], "iao_charge": -0.2, "iao_charge_in_the_clean_stack": -0.17}, {"atom": "In99", "bonds_angstrom": {"O105": 2.077, "O111": 2.188, "As89": 2.566, "As96": 2.772}, "bond_angles_degrees": [88.0, 98.5, 109.2, 110.4, 112.4, 137.2], "iao_charge": 0.83, "iao_charge_in_the_clean_stack": 0.95}, {"atom": "O184", "bonds_angstrom": {"Al202": 1.709, "Al207": 1.801, "Al143": 2.055}, "bond_angles_degrees": [87.7, 128.9, 134.1], "iao_charge": -0.92, "iao_charge_in_the_clean_stack": -0.9}], "distances_across_the_defect_angstrom": {"Ga66–In67": 2.65, "Ga52–In67": 2.67, "In67–In49": 2.81, "Ga52–In49": 3.97, "Ga66–In49": 4.05, "Ga66–Ga52": 4.14}, "new_bonds_angstrom": {"In49–In67": 2.81, "Ga52–In67": 2.67, "Ga66–In67": 2.65, "Al143–O184": 2.05}, "broken_bonds_angstrom": {"As64–In67": 3.5, "In67–As78": 3.38, "In99–O184": 2.95}, "largest_move_of_a_host_atom_angstrom": {"within 5 Å": 1.87, "beyond": 0.45}, "localised_orbitals": [{"eV": 0.58, "spin": "both", "filling": 1.0, "share_on_the_near_atoms": 0.63, "largest_shares": {"Ga52": 0.15, "In67": 0.12, "Ga66": 0.05, "As78": 0.05}}, {"eV": 0.81, "spin": "both", "filling": 1.0, "share_on_the_near_atoms": 0.66, "largest_shares": {"In49": 0.15, "In67": 0.12, "Ga66": 0.09, "As46": 0.05}}], "included_correction_for_periodic_images_eV": 0.32, "near_atoms_angstrom": {"In67": [-0.32, 0.46, 0.59], "Ga52": [1.2, 1.52, -1.33], "In49": [-1.65, -1.23, -1.2], "Ga66": [1.26, -1.41, 1.6], "As75": [-0.04, 2.57, 2.67], "As42": [2.64, 0.03, -2.81], "As41": [-0.06, -2.81, -2.78], "As58": [2.67, -2.92, 0.09], "As78": [-2.9, 0.04, 2.73], "As64": [-3.02, 2.65, 0.13], "As60": [2.83, 2.88, -0.02], "As74": [2.91, -0.14, 2.98], "As43": [-0.03, 2.98, -2.94], "As73": [0.03, -3.05, 2.99], "As62": [-3.17, -3.02, 0.0], "As46": [-3.24, -0.01, -2.95], "Ga68": [1.35, 4.22, 1.41], "In51": [-1.71, 4.3, -1.4], "Ga70": [-4.43, -1.48, 1.49], "In81": [-1.65, -1.57, 4.37], "Ga56": [-4.51, 1.53, -1.46], "As89": [0.21, -0.19, 5.71], "Ga88": [-4.38, 1.2, 4.35], "Ga72": [-4.48, 4.2, 1.37], "As96": [-3.1, 2.63, 6.01], "In99": [-1.1, 1.27, 7.37], "O105": [-0.14, 3.09, 7.65], "O111": [-0.95, -0.03, 9.13], "Al143": [-0.45, 3.93, 9.13], "O184": [-1.52, 2.43, 10.04], "Al202": [-1.13, 0.87, 10.61], "Al207": [-2.5, 3.72, 10.84]}}, "change of HSE06's formation energy in a cell of twice the area, eV": 0.22, "higher_forms_without_the_electronic_search": {"r²SCAN": [{"eV_higher": 0.33, "net_spin_moment_mu_B": 0, "new_bonds_angstrom": {"In49–Ga52": 2.66, "In49–Ga66": 2.62, "In49–In67": 2.8}, "broken_bonds_angstrom": {"As46–In49": 3.51, "In49–As62": 3.44, "O165–Al213": 2.57}}]}}], "HSE06's levels beyond that range, without the electronic search, eV": {"+2/+1": -0.6}, "charges_tried_and_not_held": {"r²SCAN": {"−4": "the charge or a change of bonds went elsewhere in the stack"}}, "agreement_of_the_functionals": {"formation_energies_of_one_sign": "5 of 5"}, "run_times": ["r²SCAN relaxation in our DFT code, 60 runs (261 to 262 atoms): 157 to 1,900 s each on 16 vCPUs (AMD EPYC, AMD EPYC 9755, Intel Xeon, Intel Xeon 6975P-C).", "search of the defect's forms with the learned potential PET-MAD, 2 runs (261 atoms): 283 to 286 s each on 16 vCPUs (Intel Xeon).", "r²SCAN single point with a search for lower states in our DFT code, 7 runs (261 to 262 atoms): 114 to 299 s each on 32 vCPUs (AMD EPYC, Intel Xeon).", "r²SCAN rough single points on the proposed forms in our DFT code, 4 runs (261 atoms): 175 to 501 s each on 16 vCPUs (AMD EPYC, Intel Xeon).", "relaxations with a learned potential, and not DFT, 12 runs (261 atoms): 5 to 15 s each on one shared H100.", "HSE06 relaxation in our DFT code, 10 runs (261 to 262 atoms): 267 to 1,029 s each on 32 vCPUs (AMD EPYC, AMD EPYC 9755, Intel Xeon).", "HSE06 single point with a search for lower states in our DFT code (262 atoms): 55 s on one H200.", "HSE06 single point with a search for lower states in our DFT code, 13 runs (261 atoms): 54 to 82 s each on one H100.", "HISS single point with a search for lower states in our DFT code, 6 runs (261 to 262 atoms): 69 to 74 s each on one H100.", "TASK single point with a search for lower states in our DFT code, 5 runs (261 atoms): 15 to 22 s each on one H100.", "TASK single point with a search for lower states in our DFT code (262 atoms): 143 s on 32 vCPUs (AMD EPYC).", "r²SCAN relaxation in our DFT code (262 atoms): 14 s on one H100.", "HSE06 relaxation in our DFT code (524 atoms): 81 s on one H200.", "HSE06 relaxation in our DFT code, 5 runs (523 atoms): 57 to 181 s each on one H100."]}